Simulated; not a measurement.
{"formula": "Ge2Sb2Te5", "space_group": "P-3m1", "property": "vacancy", "of": {"defect": "Ge vacancy", "charge": 0}, "method": {"name": "r²SCAN+rVV10 supercell, relaxed in a fixed cell", "program": "dft", "known_error": "In 25 pure metals the vacancy's energy was 0.3 eV from the measured one on average and up to 1.1 eV off; no alloy or metallic compound was checked, and of magnetic compounds only two oxides, whose O vacancies were 0.3 and 0.9 eV too high."}, "notes": ["It is in a supercell of 63 atoms that repeats every 11.1 Å.", "Its cell was run without spin, so no moment was looked for. The defect shifts the Fermi level of so small a cell, so the energy can lie 0.5 eV above a lone defect's.", "The values leave out spin–orbit coupling."], "caution": "Some of these results are doubtful; see the notes after them.", "values": {"formation_energy_with_its_atom_put_in_its_element_eV": 0.5, "the_same_with_no_atom_moved_eV": 0.87, "element_as": "Ge (space group Fd-3m)", "change_of_net_moment_muB": null}, "structure": {"cell": {"a": 4.212, "c": 17.708}, "sites": [["Ge", "2c", 0, 0, 0.3343], ["Sb", "2d", "1/3", "2/3", 0.1138], ["Te", "1a", 0, 0, 0], ["Te", "2d", "1/3", "2/3", 0.4136], ["Te", "2d", "1/3", "2/3", 0.7877]], "relaxed_in": "r²SCAN+rVV10", "starting_structure": "a calculated one from the Materials Project"}, "ground_state": {"method": "r²SCAN+rVV10", "program": "dft", "energy_above_hull_meV_per_atom": 29, "magnetic_order": "none"}, "notes_on_the_results": {"notes": ["Relaxing moves the nearest atoms: 6 Te by 0.02 Å inwards on average.", "A learned potential (PET-OMat) gave DFT its first guess, and found no other low minimum by pushing the atoms around this vacancy.", "The crystal lies above a mixture that has elemental Ge, so Ge's chemical potential in it may be above the element's, which would raise the energy by as much.", "The remaining notes are on the crystal's structure and ground state.", "Another structure of this formula, one from the Materials Project in space group P-3m1 too but with its atoms arranged differently, lies 5 meV per atom below the crystal.", "The ground state's bands, in r²SCAN+rVV10, touch or overlap only slightly, and that functional can close a real gap.", "Spin–orbit coupling takes the ground state's density of states at the Fermi level from 0.06 to 0.03 per eV per atom."]}, "run_times": {"this_property": ["The learned potential PET-OMat, relaxations of a supercell with a vacancy (62 atoms, 1 defect position): 57 s on 16 vCPUs (AMD EPYC).", "r²SCAN+rVV10 relaxation in a fixed cell, 2 runs (9 k-points): 4.2 min (62 atoms, 4 steps) and 9.7 min (63 atoms, 5 steps) on 16 vCPUs (AMD EPYC).", "r²SCAN+rVV10 single point, 4 runs: from 12 s (9 atoms, 567 k-points) to 5.0 min (62 atoms, 81 k-points) on 16 vCPUs (AMD EPYC), summing to 11 min.", "r²SCAN+rVV10 single point (9 atoms, 63 k-points): 19 s on 4 vCPUs (AMD EPYC).", "Together these used 6.8 vCPU-hours.", "Its runs, timed or not, include those on the perfect crystal, but not any shared ones behind its element's energy."]}}